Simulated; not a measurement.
{"material": "amorphous SiO₂/largely crystalline HfO₂ with an oxide layer of 75% Ta and 25% Sc", "family": "dipole layers between amorphous silica and largely crystalline hafnia", "design": {"dopant": "Sc", "codopant": "Ta", "share": 75}, "added_cations_1e14_per_cm2": {"Sc": 1.81, "Ta": 5.44}, "method": "Learned potentials made this structure. NEP89 quenched the two films, and PET-MAD relaxed them, and then, with every mass set to 25 u, melted the middle of the stack at 5000 K, held it at 3200 K for 4.5 ps, cooled it to 1400 K in 9 ps and then to 100 K, and relaxed it. r²SCAN at 500 eV (PAW, Γ point, dipole correction) then relaxed it for up to 12 steps, towards 0.12 eV/Å. Atoms tagged 0 stayed where the potentials put them, and those tagged 2 moved as one body. The undoped stacks' and crystalline oxides' values were calculated beforehand in the DFT code, with the same PAW files. A threshold shift is the vacuum step of a blank, which is the same stack with a layer of HfO₂, less this stack's.", "check_against_measurements": "This method missed its check: for six elements, differences between mean shifts were 0.32 V off, where 0.25 was allowed and predicting no change gives 0.44. That supports a large change's direction, and not its size. The other quantities are unchecked. Measured with Sc alone, in other stacks: −0.05 V for a whole film of its oxide, with fixed charge taken out (Adachi et al., ECS Transactions 11(4), 157, 2007).", "limits": "There is no silicon channel, gate metal or fixed charge, and the layer was put at the interface by hand. The potentials have no explicit long-range electrostatics. PET-MAD's energies favour large dipoles more than r²SCAN's do, so it probably exaggerates differences between layers. The slab's free faces can set its gap. The melt's height is fixed by an assumed volume for each oxide, which the added thickness mostly repeats.", "note": "This is one small glass. Its step scatters from glass to glass by 0.6 to 1.2 V, depending on the layer, so only the mean of many is a prediction. A state's shares are as the DFT code divides it among the atoms, and another division would give other shares.", "zero_of_the_shifts": "The blank only adds HfO₂ to HfO₂, which should shift nothing, yet its vacuum step lies 0.26 ± 0.05 V from that of the stack with no layer, for an unknown cause. So the zero of these shifts is unsure by about that much, and those from the blank were mostly more negative than the measured ones. This layer's mean shift is negative from the blank and positive from the stack with no layer, so the calculation doesn't show which way it moves a threshold.", "threshold_shift_of_all_cells_V": {"mean": -0.075, "standard_error": 0.071, "cells": 124, "mean_from_the_stack_with_no_layer": 0.193}, "r2SCAN": {"vacuum_step_hafnia_less_silica_eV": -1.69, "slab_gap_eV": 4.089, "highest_filled_state_shares": {"O": 0.96, "Si": 0.04, "Hf": 0.0, "Ta": 0.0, "Sc": 0.0}, "lowest_empty_state_shares": {"O": 0.32, "Si": 0.0, "Hf": 0.03, "Ta": 0.62, "Sc": 0.02}, "threshold_shift_V": 0.19, "largest_force_left_eV_per_angstrom": 0.09, "dopants": {"Sc": {"effective_coordination_number": 4.02, "oxygen_bond_angstrom": 2.026, "share_of_its_oxygens_on_Si": 0.33, "share_of_its_oxygens_on_Hf": 0.33}, "Ta": {"effective_coordination_number": 5.27, "oxygen_bond_angstrom": 1.958, "share_of_its_oxygens_on_Si": 0.38, "share_of_its_oxygens_on_Hf": 0.35}}, "Si_O_Si_bridges": 43, "oxygens_on_one_Si": 11, "O_O_bonds": 0}, "structure_from_the_learned_potentials": {"cell_angstrom": [10.5, 10.5, 30.0], "elements": "O Si O O O O Si O O O Si O O O Si O O Si O Si O Si O O O Si O Si Si O Si Si O O O O Si O O O O O Si O O O O O Si Si Si Si O O O O O O O O Si O O Si Si Si O O Si O Si O O Hf O Hf Hf Hf Hf O Hf O Hf Hf O O Hf O Hf O Hf O Hf O O Hf O O O Hf O Hf O O O O O O O O O O Hf O O O O O O O O O O O Hf Hf Hf O Hf O O Hf O O O O Hf O Hf O Hf O O O O O O O O O O Ta O Ta Ta Ta O Ta O Ta O Sc O O O O Sc O O O", "tags": "01010000100110100100010101110100001000111101111011010101101111101001001111221122122112121211222211111221222112212122211112221221111212111222212111111111111111111111111111", "positions_angstrom": [[2.121, 7.28, 5.467], [6.481, 9.628, 9.87], [10.264, 1.556, 8.202], [5.007, 9.056, 15.445], [2.691, 8.242, 7.956], [8.355, 8.876, 7.021], [4.831, 10.38, 6.35], [0.05, 10.174, 6.241], [6.394, 3.543, 10.228], [6.27, 8.581, 8.589], [0.687, 0.964, 6.978], [1.643, 9.758, 11.003], [1.619, 2.169, 9.852], [10.127, 7.461, 5.838], [1.781, 8.2, 11.421], [0.096, 8.623, 8.254], [5.405, 4.219, 6.616], [5.924, 5.116, 10.278], [1.073, 3.748, 7.806], [0.381, 2.865, 8.961], [3.674, 9.359, 5.772], [9.725, 2.488, 11.591], [3.021, 3.514, 5.944], [8.674, 7.214, 12.453], [0.8, 4.905, 5.483], [7.608, 4.556, 15.966], [7.614, 8.807, 10.712], [5.486, 10.15, 14.398], [0.868, 6.426, 6.05], [3.3, 7.759, 11.807], [1.425, 3.586, 6.231], [3.498, 0.993, 8.573], [4.831, 1.484, 5.876], [4.603, 10.494, 7.943], [6.905, 0.747, 9.726], [6.742, 6.724, 6.859], [9.913, 8.779, 6.791], [4.023, 2.496, 8.175], [5.163, 9.668, 10.798], [2.826, 1.262, 12.215], [5.442, 1.651, 11.693], [10.241, 3.148, 13.018], [6.857, 8.356, 7.103], [4.167, 3.783, 13.966], [4.152, 6.481, 13.869], [9.92, 3.381, 10.181], [4.771, 5.5, 11.388], [1.055, 6.288, 7.669], [4.53, 6.834, 12.321], [7.373, 7.427, 11.54], [1.317, 7.613, 8.559], [9.842, 7.826, 13.383], [0.813, 2.128, 5.828], [0.772, 7.808, 12.626], [2.126, 0.716, 7.721], [4.453, 10.271, 13.142], [3.422, 0.67, 10.137], [6.137, 9.443, 6.107], [8.13, 2.159, 11.637], [1.397, 7.295, 10.122], [4.378, 0.397, 11.577], [0.146, 1.156, 11.557], [4.334, 3.186, 16.618], [5.452, 5.758, 7.23], [6.745, 2.036, 10.78], [3.242, 7.932, 6.438], [4.287, 6.706, 6.623], [7.192, 6.094, 10.607], [4.372, 2.923, 6.632], [5.309, 5.519, 8.836], [1.692, 0.938, 11.003], [7.69, 8.316, 16.242], [5.927, 9.646, 18.804], [7.784, 5.786, 19.216], [2.531, 3.407, 22.512], [4.282, 4.822, 22.998], [4.338, 5.909, 18.993], [9.521, 3.169, 20.388], [4.281, 10.069, 23.012], [6.036, 5.934, 22.718], [6.056, 8.413, 20.431], [9.53, 3.404, 22.516], [0.781, 4.819, 22.998], [2.54, 8.38, 20.416], [2.494, 4.476, 18.616], [2.531, 0.682, 22.716], [9.477, 8.461, 20.415], [4.28, 8.695, 24.483], [0.729, 0.585, 19.266], [7.777, 3.446, 24.471], [4.227, 0.457, 19.15], [6.045, 4.588, 18.959], [9.532, 2.153, 24.1], [2.53, 8.656, 22.528], [4.278, 3.45, 24.469], [0.782, 10.067, 23.012], [2.276, 1.946, 18.491], [7.735, 9.833, 20.79], [0.818, 2.022, 20.665], [0.752, 5.926, 19.084], [6.139, 7.096, 18.79], [7.783, 4.819, 23.001], [0.781, 6.254, 24.529], [9.549, 9.86, 18.961], [4.282, 1.01, 24.528], [6.028, 3.409, 22.514], [6.029, 8.657, 22.528], [0.898, 4.576, 20.799], [7.751, 4.524, 20.878], [0.782, 1.009, 24.53], [0.784, 3.448, 24.469], [9.847, 6.9, 14.732], [2.532, 7.4, 24.107], [4.186, 4.561, 20.752], [7.787, 6.253, 24.532], [9.531, 0.676, 22.72], [6.033, 0.682, 22.718], [0.699, 7.325, 20.562], [10.016, 9.069, 16.466], [7.094, 3.23, 16.714], [0.747, 9.823, 20.893], [9.533, 5.932, 22.714], [9.53, 8.653, 22.527], [4.281, 6.255, 24.527], [5.992, 3.19, 20.387], [7.78, 10.067, 23.014], [6.032, 2.157, 24.099], [9.535, 4.652, 19.055], [2.502, 3.234, 20.348], [7.744, 2.043, 20.523], [4.185, 2.029, 20.461], [2.532, 2.158, 24.097], [4.309, 9.758, 20.875], [2.53, 5.934, 22.713], [2.558, 6.982, 18.921], [0.406, 3.426, 16.73], [7.858, 0.594, 19.053], [7.782, 1.008, 24.533], [9.533, 7.4, 24.107], [0.782, 8.695, 24.483], [6.033, 7.402, 24.109], [4.351, 7.264, 20.56], [7.777, 8.694, 24.485], [7.795, 7.246, 20.689], [4.646, 6.321, 16.908], [9.562, 1.793, 18.822], [9.525, 1.244, 15.234], [1.877, 2.33, 15.092], [5.983, 7.567, 12.391], [9.366, 7.204, 18.718], [2.602, 4.902, 15.92], [4.411, 5.201, 15.194], [4.376, 0.606, 17.19], [8.549, 9.963, 15.452], [2.282, 3.35, 16.897], [5.752, 1.826, 16.753], [7.085, 10.069, 14.195], [9.566, 7.229, 16.585], [2.468, 9.864, 19.008], [10.324, 2.838, 14.93], [6.353, 5.098, 15.108], [3.558, 1.998, 13.975], [5.339, 1.256, 14.902], [9.49, 9.318, 13.898], [0.569, 6.306, 17.106], [8.9, 4.083, 15.099], [5.816, 8.123, 16.949], [6.019, 1.776, 18.761], [8.098, 5.75, 16.989], [7.428, 0.519, 16.882]]}, "structure_after_r2SCAN": {"cell_angstrom": [10.5, 10.5, 30.0], "elements": "O Si O O O O Si O O O Si O O O Si O O Si O Si O Si O O O Si O Si Si O Si Si O O O O Si O O O O O Si O O O O O Si Si Si Si O O O O O O O O Si O O Si Si Si O O Si O Si O O Hf O Hf Hf Hf Hf O Hf O Hf Hf O O Hf O Hf O Hf O Hf O O Hf O O O Hf O Hf O O O O O O O O O O Hf O O O O O O O O O O O Hf Hf Hf O Hf O O Hf O O O O Hf O Hf O Hf O O O O O O O O O O Ta O Ta Ta Ta O Ta O Ta O Sc O O O O Sc O O O", "tags": "01010000100110100100010101110100001000111101111011010101101111101001001111221122122112121211222211111221222112212122211112221221111212111222212111111111111111111111111111", "positions_angstrom": [[2.121, 7.28, 5.467], [6.477, 9.623, 9.864], [10.264, 1.556, 8.202], [4.891, 9.082, 15.385], [2.691, 8.242, 7.956], [8.355, 8.876, 7.021], [4.831, 10.38, 6.35], [0.05, 10.174, 6.241], [6.364, 3.519, 10.199], [6.27, 8.581, 8.589], [0.687, 0.964, 6.978], [1.632, 9.76, 11.016], [1.604, 2.175, 9.86], [10.127, 7.461, 5.838], [1.773, 8.197, 11.415], [0.096, 8.623, 8.254], [5.405, 4.219, 6.616], [5.908, 5.089, 10.267], [1.073, 3.748, 7.806], [0.381, 2.865, 8.961], [3.674, 9.359, 5.772], [9.682, 2.49, 11.55], [3.021, 3.514, 5.944], [8.689, 7.155, 12.358], [0.8, 4.905, 5.483], [7.457, 4.52, 15.877], [7.602, 8.792, 10.706], [5.393, 10.136, 14.313], [0.868, 6.426, 6.05], [3.296, 7.75, 11.76], [1.425, 3.586, 6.231], [3.498, 0.993, 8.573], [4.831, 1.484, 5.876], [4.603, 10.494, 7.943], [6.899, 0.737, 9.714], [6.742, 6.724, 6.859], [9.913, 8.779, 6.791], [4.023, 2.496, 8.175], [5.152, 9.661, 10.772], [2.762, 1.295, 12.19], [5.423, 1.629, 11.678], [10.195, 3.164, 12.965], [6.857, 8.356, 7.103], [3.967, 3.776, 13.845], [4.096, 6.477, 13.818], [9.895, 3.388, 10.156], [4.755, 5.472, 11.371], [1.055, 6.288, 7.669], [4.513, 6.817, 12.279], [7.36, 7.394, 11.494], [1.317, 7.613, 8.559], [9.809, 7.796, 13.318], [0.813, 2.128, 5.828], [0.772, 7.812, 12.633], [2.126, 0.716, 7.721], [4.351, 10.234, 13.073], [3.403, 0.661, 10.129], [6.137, 9.443, 6.107], [8.093, 2.164, 11.624], [1.369, 7.302, 10.122], [4.352, 0.389, 11.531], [0.083, 1.144, 11.516], [4.197, 3.202, 16.458], [5.452, 5.758, 7.23], [6.718, 2.022, 10.762], [3.242, 7.932, 6.438], [4.287, 6.706, 6.623], [7.182, 6.057, 10.577], [4.372, 2.923, 6.632], [5.309, 5.519, 8.836], [1.641, 0.939, 10.998], [7.56, 8.306, 16.137], [5.686, 9.63, 18.658], [7.58, 5.788, 19.106], [2.31, 3.419, 22.391], [4.06, 4.833, 22.877], [4.135, 5.91, 18.894], [9.311, 3.172, 20.274], [4.059, 10.08, 22.891], [5.814, 5.945, 22.597], [5.845, 8.425, 20.306], [9.308, 3.415, 22.395], [0.559, 4.831, 22.877], [2.333, 8.389, 20.298], [2.338, 4.471, 18.519], [2.309, 0.693, 22.595], [9.27, 8.463, 20.296], [4.058, 8.706, 24.362], [0.522, 0.593, 19.157], [7.556, 3.458, 24.35], [4.001, 0.466, 19.014], [5.836, 4.582, 18.855], [9.31, 2.164, 23.979], [2.309, 8.667, 22.407], [4.056, 3.461, 24.348], [0.561, 10.079, 22.891], [2.093, 1.944, 18.408], [7.513, 9.844, 20.663], [0.609, 2.027, 20.558], [0.553, 5.924, 18.998], [5.948, 7.091, 18.691], [7.562, 4.831, 22.88], [0.559, 6.265, 24.408], [9.34, 9.86, 18.84], [4.06, 1.022, 24.407], [5.807, 3.421, 22.393], [5.807, 8.668, 22.407], [0.693, 4.58, 20.681], [7.539, 4.529, 20.759], [0.56, 1.021, 24.409], [0.562, 3.46, 24.348], [9.76, 6.864, 14.66], [2.31, 7.412, 23.986], [3.976, 4.572, 20.651], [7.565, 6.265, 24.411], [9.309, 0.688, 22.6], [5.812, 0.693, 22.597], [0.49, 7.337, 20.459], [9.884, 9.043, 16.373], [6.943, 3.23, 16.687], [0.53, 9.835, 20.774], [9.311, 5.943, 22.593], [9.308, 8.664, 22.406], [4.06, 6.266, 24.406], [5.785, 3.188, 20.277], [7.558, 10.078, 22.893], [5.81, 2.169, 23.978], [9.331, 4.648, 18.946], [2.302, 3.233, 20.246], [7.538, 2.049, 20.424], [3.982, 2.033, 20.344], [2.31, 2.17, 23.976], [4.09, 9.774, 20.75], [2.308, 5.945, 22.592], [2.351, 6.98, 18.826], [0.261, 3.399, 16.661], [7.664, 0.603, 18.951], [7.56, 1.02, 24.412], [9.311, 7.411, 23.986], [0.56, 8.706, 24.362], [5.812, 7.414, 23.988], [4.148, 7.275, 20.448], [7.555, 8.705, 24.364], [7.592, 7.253, 20.578], [4.483, 6.292, 16.809], [9.352, 1.8, 18.718], [9.392, 1.212, 15.156], [1.739, 2.301, 15.044], [5.977, 7.532, 12.366], [9.178, 7.196, 18.611], [2.434, 4.897, 15.81], [4.266, 5.147, 15.108], [4.155, 0.672, 17.059], [8.438, 9.944, 15.344], [2.139, 3.353, 16.797], [5.62, 1.809, 16.656], [6.983, 10.043, 14.079], [9.412, 7.207, 16.494], [2.248, 9.862, 18.885], [10.196, 2.815, 14.862], [6.206, 5.032, 14.996], [3.44, 1.969, 13.95], [5.271, 1.247, 14.804], [9.388, 9.278, 13.817], [0.4, 6.264, 17.018], [8.744, 4.031, 15.021], [5.68, 8.078, 16.842], [5.822, 1.759, 18.664], [7.918, 5.748, 16.873], [7.256, 0.507, 16.776]]}, "run_times": ["melt and quench of 2 cells with the learned potential PET-MAD, 64 runs (170 atoms): 2,195 to 5,505 s each on 4 vCPUs (AMD EPYC, Intel Xeon).", "r²SCAN relaxation, 126 runs (170 atoms): 146 to 971 s each on 16 vCPUs (AMD EPYC, Intel Xeon).", "HSE06 single point, 4 runs (170 atoms): 446 to 531 s each on 16 vCPUs (AMD EPYC)."]}